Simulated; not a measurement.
{"formula": "CaGe3Cl8", "space_group": "Cm", "property": "refractive index and optical absorption", "method": {"name": "r²SCAN+rVV10 by independent particles, moved to HSE06's gap, without excitons, local fields, phonons or spin–orbit coupling", "program": "dft", "known_error": "In our tests on 54 crystals with direct gaps over 1.2 eV, it missed the refractive index measured below the gap by 3% on average, while Abbe numbers were about a quarter too high, and absorption near the edge was often only half the measured."}, "notes": ["The onsets share the error of HSE06's gap. In our tests on 31 oxides and halides of Zn, Cd, Ga, In, Ge, Sn or Sb, HSE06's gap was nearly always narrower than the measured one, by 0.55 eV on average.", "Coordinates of k are in the reciprocal axes of the conventional cell.", "The remaining notes are on the crystal's structure and ground state.", "The gap of a halide in r²SCAN+rVV10 is typically 25 to 35% too narrow, by our tests."], "values": {"refractive_index_at_long_wavelengths": 2.02, "electronic_permittivity": 4.08, "refractive_index_at_589_nm": 2.15, "refractive_index_at_589_nm_by_polarisation": {"at 14° from a": 1.97, "at 12° from c": 2.03, "along b": 2.42}, "birefringence_at_long_wavelengths": 0.285, "birefringence_at_589_nm": 0.453, "abbe_number": 8.4, "onset_of_direct_absorption_at_1_per_μm_eV": 3.03, "onset_above_band_gap_eV": 0.04, "onset_of_direct_absorption_at_10_per_μm_eV": 3.06, "direct_absorption_at_589_nm_per_μm": 0, "efficiency_of_an_ideal_solar_cell_0.5_μm_thick_by_direct_absorption_percent": 4.1}, "structure": {"cell": {"a": 16.191, "b": 5.351, "c": 9.127, "beta": 115.84}, "sites": [["Ca", "2a", 0, 0, 0], ["Ge", "2a", 0.1026, 0, 0.5669], ["Ge", "2a", 0.3138, 0, 0.0145], ["Ge", "2a", 0.4376, 0, 0.6219], ["Cl", "2a", 0.1172, 0, 0.3261], ["Cl", "2a", 0.1547, 0, 0.9457], ["Cl", "2a", 0.2667, 0, 0.7083], ["Cl", "2a", 0.3489, 0, 0.3507], ["Cl", "2a", 0.4984, 0, 1.0152], ["Cl", "2a", 0.5865, 0, 0.5942], ["Cl", "2a", 0.8357, 0, 0.0177], ["Cl", "2a", 0.9233, 0, 0.6619]], "relaxed_in": "r²SCAN+rVV10", "starting_structure": "a calculated one from the Alexandria database"}, "ground_state": {"method": "r²SCAN+rVV10", "program": "dft", "energy_above_hull_meV_per_atom": 100, "magnetic_order": "none"}, "notes_on_the_results": {"notes": ["Every transition is moved up by 0.55 eV, which makes the least direct gap 3.03 eV, as in HSE06. The band gap in HSE06 is 2.99 eV, and without phonons nothing is absorbed between the two.", "The transition across r²SCAN+rVV10's least direct gap, at a point near k = (0.01, 0.5, −0.01), is allowed: its Kane energy 2|p|²/m is 1.59 eV, as a mean over polarisations.", "Some polarisation reaches 1 per μm at 3.03 eV, and at 3.49 eV all of them do, a spread of 0.46 eV. The first polarisation lies along b and the last at 40° from c, 90° apart.", "Up to 10 eV, the mean ε₂, smoothed by 0.1 eV, has peaks of 3.3 at 4.1 eV, 4.2 at 6.6 eV and 4.2 at 7.6 eV.", "Sunlight (AM1.5G) offers 1.9 mA/cm² above the band gap of 2.99 eV, of which a film 500 nm thick on a mirror, with no reflection at its front, absorbs 1.7. With only the radiative loss of a perfect absorber with that gap, a film's efficiency would be 4.1%."]}, "run_times": {"this_property": ["HSE06 single point with band energies (12 atoms, 36 k-points, bands at 2 k-points): 43 s on 16 vCPUs (Intel Xeon).", "r²SCAN+rVV10 single point with independent-particle optics (12 atoms, 48 k-points, 122 bands, k·p interpolation between the k-points): 2.0 min on 4 vCPUs (Intel Xeon).", "r²SCAN+rVV10 single point with independent-particle optics (12 atoms, 48 k-points, 1 k-point for the optics, 28 empty bands): 96 s on 4 vCPUs (Intel Xeon).", "Together these used 26 vCPU-minutes."]}}